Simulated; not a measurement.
{"formula": "MgRuRhSi", "space_group": "F-43m", "property": "relaxed structure and formation energy", "method": {"name": "r²SCAN", "program": "dft", "known_error": "On alloys and other crystals with few anions or none in our tests, it missed measured formation enthalpies by 0.05 eV per atom and volumes by 1.5% on average. Its competing phases and elements may have used any of our builds. Put on one zero, their energies agreed within 0.13 meV per atom in nine of ten, but about one magnetic run in fifty ended in another state."}, "notes": ["A learned potential took the relaxation's first steps, and DFT finished it. No distortion of lower symmetry was looked for, except any that an order of spins or orbitals brings, so the crystal may be unstable against one.", "The hull is built from a list of measured and predicted phases of these elements, in the same method. Most of those were relaxed by a learned potential and then loosely by DFT, which in a few left the potential's cell as it was.", "In our tests the cohesive energies of 22 transition metals missed by 0.4 eV per atom on average, and a compound carries its elements' errors in proportion.", "The states at the Fermi level are averaged over about 0.1 eV.", "Our list of phases has no other structure of this formula, so none was compared."], "structure": {"cell": {"a": 5.941}, "sites": [["Mg", "4a", 0, 0, 0], ["Ru", "4c", 0.25, 0.25, 0.25], ["Rh", "4d", 0.75, 0.75, 0.75], ["Si", "4b", 0.5, 0.5, 0.5]], "relaxed_in": "r²SCAN", "before_relaxation": {"source": "a calculated one from the Open Quantum Materials Database", "space_group": "F-43m", "cell": {"a": 5.998}, "sites": [["Mg", "4a", 0, 0, 0], ["Ru", "4c", 0.25, 0.25, 0.25], ["Rh", "4d", 0.75, 0.75, 0.75], ["Si", "4b", 0.5, 0.5, 0.5]]}}, "values": {"formation_energy_eV_per_atom": -0.633, "energy_above_hull_meV_per_atom": 16, "cohesive_energy_eV_per_atom": 5.16, "band_gap_eV": 0.0, "states_at_fermi_level_per_eV_per_atom": 0.26, "unenhanced_sommerfeld_coefficient_mJ_per_K2_per_mol_of_atoms": 0.61, "density_g_per_cm3": 8.12, "volume_Å3_per_atom": 13.1, "magnetic_order": "none", "dimensions_of_bonding": 3, "is_polar": false, "nearest_neighbours_Å": {"Mg–Rh": 2.57, "Mg–Ru": 2.57, "Ru–Si": 2.57}, "neighbours": {"Mg": "4 Ru at 2.57 Å, 4 Rh at 2.57 Å and 6 Si at 2.97 Å", "Ru": "4 Mg at 2.57 Å, 4 Si at 2.57 Å and 6 Rh at 2.97 Å", "Rh": "4 Mg at 2.57 Å, 4 Si at 2.57 Å and 6 Ru at 2.97 Å", "Si": "4 Ru at 2.57 Å, 4 Rh at 2.57 Å and 6 Mg at 2.97 Å"}, "lowest_mixture_of_other_formulas": [{"formula": "Mg2Rh3Si", "space_group": "Cmmm", "share_of_atoms": 0.5, "formation_energy_eV_per_atom": -0.768, "structure_is_from": "Alexandria"}, {"formula": "MgRu4Si3", "space_group": "P4/mmm", "share_of_atoms": 0.444, "formation_energy_eV_per_atom": -0.582, "structure_is_from": "Alexandria"}, {"formula": "Mg3Ru2", "space_group": "P4_132", "share_of_atoms": 0.046, "formation_energy_eV_per_atom": -0.138, "structure_is_from": "the Materials Project"}, {"formula": "Ru", "share_of_atoms": 0.009}], "energy_above_that_mixture_meV_per_atom": 16}, "notes_on_the_results": {"notes": ["The formation energy is relative to hcp Mg, hcp Ru, fcc Rh and diamond Si.", "No lower state came from starting with parallel spins."]}, "run_times": {"relaxation_and_ground_state": ["The learned potential PET-MAD, first guess at the structure, which DFT may not use (4 atoms): 12 s on 4 vCPUs (AMD EPYC).", "r²SCAN single point, 4 runs (4 atoms): from 4 s (9×9×9 k-mesh, light settings) to 7 s (9×9×9 k-mesh, spin-polarised, light settings) on 4 vCPUs (AMD EPYC), summing to 22 s.", "r²SCAN relaxation, 2 runs (4 atoms): 8 s (9×9×9 k-mesh, 5 steps) and 10 s (16×16×16 k-mesh, 4 steps) on 4 vCPUs (AMD EPYC).", "r²SCAN single point with band energies (4 atoms, 1,024 k-points, bands at 145 k-points): 10 s on 4 vCPUs (AMD EPYC).", "Together these used 4.1 vCPU-minutes."]}}